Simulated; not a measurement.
{"formula": "TlFe(SeO4)2", "space_group": "R-3", "property": "relaxed structure and formation energy", "method": {"name": "r²SCAN+U (U = 2.5 eV on Fe)", "program": "our DFT code", "known_error": "On oxides and halides with a U in our tests, it missed measured formation enthalpies by 0.03 eV per atom and volumes by 1% on average. Its competing phases and elements may have used any of our builds. Put on one zero, their energies agreed within 0.13 meV per atom in nine of ten, but about one magnetic run in fifty ended in another state."}, "notes": ["A learned potential took the relaxation's first steps, and DFT finished it. No distortion of lower symmetry was looked for, except any that an order of spins or orbitals brings, so the crystal may be unstable against one.", "The values with spin–orbit coupling rest on a further run, with no atom moved and the spins started along c. All the others leave it out. In our tests on six compounds, our DFT code and VASP differed by 0.01 eV per atom on average in the coupling's effect on the formation energy.", "The hull is built from a list of measured and predicted phases of these elements, in the same method. Most of those were relaxed by a learned potential and then loosely by DFT, which in a few left the potential's cell as it was.", "The energies of the metals with a U, and of O₂, F₂ and Cl₂, each have a shift that is fitted to measured formation enthalpies.", "A label such as O1 counts that element's sites, in the structure's order.", "The formation energy is relative to hcp Tl, Fe's fitted energy, trigonal Se and O₂'s fitted energy.", "Its gap is called direct or indirect in the zone of the magnetic cell, which is twice as large as the crystal's primitive cell and folds its bands.", "In our tests on oxides, the gap in r²SCAN with a U missed measured ones by 0.5 eV on average, and was about as often too wide as too narrow.", "r²SCAN+U can choose the wrong magnetic order, or give one to a crystal that really has none."], "caution": "Some of these results are doubtful; see the notes after them.", "structure": {"cell": {"a": 4.992, "c": 25.297}, "sites": [["Tl", "3a", 0, 0, 0], ["Fe", "3b", 0, 0, 0.5], ["Se", "6c", 0, 0, 0.235], ["O", "6c", 0, 0, 0.2991], ["O", "18f", 0.007, 0.3678, 0.8803]], "relaxed_in": "r²SCAN+U (U = 2.5 eV on Fe)", "before_relaxation": {"source": "a calculated one from the Alexandria database", "space_group": "R-3", "cell": {"a": 5.077, "c": 26.305}, "sites": [["Tl", "3a", 0, 0, 0], ["Fe", "3b", 0, 0, 0.5], ["Se", "6c", 0, 0, 0.2331], ["O", "6c", 0, 0, 0.296], ["O", "18f", 0.0043, 0.3699, 0.8792]]}}, "values": {"formation_energy_eV_per_atom": -1.045, "energy_above_hull_meV_per_atom": 0, "band_gap_eV": 2.47, "gap_is_direct": true, "least_direct_gap_eV": 2.47, "density_g_per_cm3": 4.98, "volume_Å3_per_atom": 15.17, "magnetic_order": "antiferromagnetic", "kind_of_order_is_decided_in_this_method": false, "net_moment_μB_per_formula_unit": 0.0, "formation_energy_with_spin_orbit_eV_per_atom": -1.026, "band_gap_with_spin_orbit_eV": 2.46, "dimensions_of_bonding": 3, "is_polar": false, "nearest_neighbours_Å": {"Se–O": 1.62, "Fe–O": 2.01, "Tl–O": 3.01}, "neighbours": {"Tl": "12 O (6 at 3.01 and 6 at 3.53 Å)", "Fe": "6 O at 2.01 Å [FeO₆ octahedron]", "Se": "4 O (1 at 1.62 and 3 at 1.66 Å) [SeO₄ tetrahedron]", "O1": "1 Se at 1.62 Å and 3 Tl at 3.01 Å", "O2": "1 Se at 1.66 Å, 1 Fe at 2.01 Å (Se–O–Fe 133°) and 1 Tl at 3.53 Å"}, "shortest_distances_of_other_pairs_Å": {"Tl–Se": 3.81}, "lowest_mixture_of_other_formulas": [{"formula": "TlSeO4", "space_group": "R-3", "share_of_atoms": 0.5, "formation_energy_eV_per_atom": -0.875, "structure_is_by_analogy": true}, {"formula": "Fe2(SeO4)3", "space_group": "P2_1/c", "share_of_atoms": 0.236, "formation_energy_eV_per_atom": -1.024, "structure_is_from": "the Materials Project"}, {"formula": "Fe2O(SeO3)2", "space_group": "Pccn", "share_of_atoms": 0.229, "formation_energy_eV_per_atom": -1.267, "structure_is_from": "the Materials Project"}, {"formula": "Fe2O3", "space_group": "R-3c", "share_of_atoms": 0.035, "formation_energy_eV_per_atom": -1.703, "structure_is_from": "the Materials Project"}], "energy_above_that_mixture_meV_per_atom": -16}, "notes_on_the_results": {"notes": ["The lowest orders that were compared lie within 1 meV per magnetic atom of each other, so in this method the crystal would order only below about 10 K, if at all, unless other pairs of spins couple more strongly.", "Through its 12 O, Tl shares edges with 6 Tl and 6 Se, and corners with 6 Fe. Through its 6 O, Fe shares corners with 6 Tl and 6 Se. Through its 4 O, Se shares edges with 3 Tl, and corners with 3 Fe.", "Learned potentials relaxed some other structures of this formula and put them higher, and DFT didn't calculate them. The nearest is in space group P321, and is estimated to lie about 100 meV per atom higher.", "The relaxed crystal is itself among the listed phases, one from Alexandria.", "The magnetic order is undecided, since the lowest states are too close to rank with confidence.", "The gap depends on the order: in r²SCAN+U and on the same k-points, another state, with a net moment of 5.0 μB per formula unit, has a gap that is 0.09 eV narrower.", "Occupations of the d shells' natural orbitals, out of 1 for each spin, with U = 2.5 eV on Fe: Fe, majority 1.00, 0.99 × 4 and minority 0.23 × 2, 0.10, 0.07 × 2."]}, "run_times": {"relaxation_and_ground_state": ["The learned potential PET-OMat, first guess at the structure, which DFT may not use (12 atoms): 9 s on 4 vCPUs (Intel Xeon).", "Our DFT code, r²SCAN+U single point, 7 runs: from 5 s (12 atoms, 32 k-points, light settings) to 29 s (24 atoms, 16 k-points, spin-polarised, light settings) on 4 vCPUs (Intel Xeon), summing to 96 s.", "Our DFT code, r²SCAN+U relaxation, 3 runs (spin-polarised): from 9 s (12 atoms, 256 k-points, 2 steps) to 31 s (24 atoms, 128 k-points, 2 steps) on 16 vCPUs (AMD EPYC), summing to 53 s.", "Our DFT code, r²SCAN+U single point with band energies, 4 runs (24 atoms, spin-polarised): from 9 s (16 k-points, bands at 15 k-points) to 88 s (128 k-points, bands at 45 k-points) on 16 vCPUs, summing to 2.9 min.", "Our DFT code, r²SCAN+U+SOC single point with band energies (24 atoms, 16 k-points, bands at 15 k-points): 51 s on 16 vCPUs (Intel Xeon).", "Together these used 81 vCPU-minutes."]}}